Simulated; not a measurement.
{"formula": "PbMgSnBr6", "space_group": "P4_2nm", "property": "Mössbauer parameters", "of": {"nucleus": "119Sn"}, "method": {"name": "r²SCAN+rVV10", "program": "dft", "known_error": "In our tests its isomer shifts missed 27 measured ones by 0.12 mm/s on average, and its splittings were typically a quarter off, and too large for tin(II)."}, "notes": ["The parameters are for atoms at rest. Velocities are for the γ ray of 23.87 keV. The splitting has the sign of eQVzz, for the excited level's tabulated quadrupole moment Q of −132 mb (Stone, IAEA, INDC(NDS)-0833, 2021).", "The isomer shift is against CaSnO₃ or SnO₂, from the density at the nucleus by a straight line that is fitted to the measured shifts of 27 sites. How well it ranks similar crystals hasn't been tested.", "Spin–orbit coupling is left out, which can move the gradients at and beside Pb and Sn. In our tests it moved some heavy elements' by next to nothing, and Bi's in Bi₂Se₃ by over half.", "The remaining notes are on the crystal's structure and ground state.", "Without spin–orbit coupling, the gap in r²SCAN+rVV10 of a halide of Tl or Pb is typically about 10% too narrow.", "With spin–orbit coupling a gap in r²SCAN+rVV10 is usually too narrow, so it needn't be nearer the real one than the gap without."], "values": {"sites": {"Sn": {"isomer_shift_mm_per_s": 4.25, "quadrupole_splitting_mm_per_s": 0.19, "Vzz_1e21_V_per_m2": -2.25, "asymmetry": 0.53, "Vzz_axis": "along c"}}}, "structure": {"cell": {"a": 6.799, "c": 12.874}, "sites": [["Pb", "2a", 0, 0, 0], ["Mg", "2a", 0, 0, 0.334], ["Sn", "2a", 0, 0, 0.6679], ["Br", "4c", 0.1877, 0.1877, 0.4878], ["Br", "4c", 0.1921, 0.1921, 0.1832], ["Br", "4c", 0.22, 0.22, 0.8321]], "relaxed_in": "r²SCAN+rVV10", "starting_structure": "a calculated one from the Alexandria database"}, "ground_state": {"method": "r²SCAN+rVV10", "program": "dft", "energy_above_hull_meV_per_atom": 71, "magnetic_order": "none"}, "notes_on_the_results": {"notes": ["By Löwdin's projections, Sn's valence shell holds 1.96 s and 1.41 p electrons, of which the p orbital along the axis of Vzz holds 0.48 electrons, and the two across it 0.46 each on average. These counts move charge from anions to cations, so they compare only between sites with like neighbours, and to about 0.03 electron. In our tests an imbalance of under 0.2 electron followed the gradient poorly. In a few test crystals an s electron was worth about +3.6 mm/s of shift, and a p electron −0.4."]}, "run_times": {"this_property": ["r²SCAN+rVV10 single point with electric field gradients (18 atoms, 64 k-points): 71 s on 4 vCPUs (Intel Xeon).", "r²SCAN+rVV10 single point (18 atoms, 64 k-points): 1.7 min on 4 vCPUs (Intel Xeon).", "Together these used 11 vCPU-minutes."]}}